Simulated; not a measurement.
{"series": "Core levels after adsorption of Hf(NMe2)4 on amorphous HfO₂", "what_changes": "how the surface is ended", "about": "These values are gathered from the members' own records, and the series may have further members that aren't given here. A pair of members is compared in the methods that have both. The methods disagree on it if two put it in opposite orders, each by more than any stated margin, and it's otherwise too close to tell if one is within that margin. Signs are counted likewise. A percentage is null where the mean size is within the margin. Agreement between methods doesn't show that they're right.", "quantities": [{"quantity": "Hf 4f7/2 binding energy from the clean face's vacuum level, in eV", "methods_and_checks": ["Plane-wave PAW DFT in VASP 6.6.1, as the difference of total energies with and without a core hole, corrected on a surface for the hole's periodic images. Each functional takes the same structure, which r²SCAN+rVV10 in our DFT code relaxed, mostly from a learned potential's proposal. Each element's binding energies are tied to one measured line, so the functionals' agreement on their size shows little, and it's their changes between members that test them. The runs have a frozen core, and on our test molecules r²SCAN's 2p shifts of Al, Si, P and S were on average 6 to 7% larger than all-electron PySCF's, by up to 0.6 eV, and some metals' were off by as large a share or more. A small shift whose initial- and final-state parts nearly cancel can be off by a larger one. A member with unlike atoms of an element gives the sort that its note names. Unless the quantity names an element, that atom can be of another element from one member to the next, as the one that binds comes first. Outside metals each face has its own zero, its vacuum level, so a change of binding energy between faces includes that of their potentials, and spectra wouldn't show it as it stands. Members can differ in their site and coverage, and their own records have the known errors."], "members": [{"member": "amorphous HfO₂ with 6.7 F per nm²", "note": "4f7/2 of Hf in Hf(NMe2)4, bonded to 4 N, and to F of the surface; its sort is unchecked against measurements", "r²SCAN": 21.66, "HSE06": 21.7, "PBEsol": 21.31}, {"member": "amorphous HfO₂ with 6.7 OH per nm²", "note": "4f7/2 of Hf in Hf(NMe2)4, bonded to 4 N, and to O of the surface; its sort is unchecked against measurements", "r²SCAN": 20.08, "HSE06": 20.11, "PBEsol": 19.75}], "agreement": {"margin": 0.1, "all methods": {"on_each_member's_sign": {"agree": 2, "disagree": 0}, "on_each_pair's_order": {"agree": 1, "disagree": 0}}, "HSE06 against r²SCAN": {"on_each_member's_sign": {"agree": 2, "disagree": 0}, "on_each_pair's_order": {"agree": 1, "disagree": 0}, "mean_difference": 0.035, "mean_absolute_difference_as_percent_of_the_mean_size": 0.2, "mean_absolute_difference_in_changes_between_members_as_percent_of_their_mean_size": 0.6}, "PBEsol against r²SCAN": {"on_each_member's_sign": {"agree": 2, "disagree": 0}, "on_each_pair's_order": {"agree": 1, "disagree": 0}, "mean_difference": -0.34, "mean_absolute_difference_as_percent_of_the_mean_size": 1.6, "mean_absolute_difference_in_changes_between_members_as_percent_of_their_mean_size": 1.3}}}, {"quantity": "shift from free Hf(NMe2)4's Hf bonded to 4 N, in eV", "methods_and_checks": ["Plane-wave PAW DFT in VASP 6.6.1, as the difference of total energies with and without a core hole, corrected on a surface for the hole's periodic images. Each functional takes the same structure, which r²SCAN+rVV10 in our DFT code relaxed, mostly from a learned potential's proposal. Each element's binding energies are tied to one measured line, so the functionals' agreement on their size shows little, and it's their changes between members that test them. The runs have a frozen core, and on our test molecules r²SCAN's 2p shifts of Al, Si, P and S were on average 6 to 7% larger than all-electron PySCF's, by up to 0.6 eV, and some metals' were off by as large a share or more. A small shift whose initial- and final-state parts nearly cancel can be off by a larger one. A member with unlike atoms of an element gives the sort that its note names. Unless the quantity names an element, that atom can be of another element from one member to the next, as the one that binds comes first. Outside metals each face has its own zero, its vacuum level, so a change of binding energy between faces includes that of their potentials, and spectra wouldn't show it as it stands. Members can differ in their site and coverage, and their own records have the known errors."], "members": [{"member": "amorphous HfO₂ with 6.7 F per nm²", "note": "4f7/2 of Hf in Hf(NMe2)4, bonded to 4 N, and to F of the surface; counted from free Hf(NMe2)4's Hf bonded to 4 N; its sort is unchecked against measurements", "r²SCAN": 1.46, "HSE06": 1.51, "PBEsol": 1.39}, {"member": "amorphous HfO₂ with 6.7 OH per nm²", "note": "4f7/2 of Hf in Hf(NMe2)4, bonded to 4 N, and to O of the surface; counted from free Hf(NMe2)4's Hf bonded to 4 N; its sort is unchecked against measurements", "r²SCAN": -0.11, "HSE06": -0.07, "PBEsol": -0.17}], "agreement": {"margin": 0.1, "all methods": {"on_each_member's_sign": {"agree": 1, "disagree": 0, "too_close_to_tell": 1}, "on_each_pair's_order": {"agree": 1, "disagree": 0}}, "HSE06 against r²SCAN": {"on_each_member's_sign": {"agree": 1, "disagree": 0, "too_close_to_tell": 1}, "on_each_pair's_order": {"agree": 1, "disagree": 0}, "mean_difference": 0.045, "mean_absolute_difference_as_percent_of_the_mean_size": 5.7, "mean_absolute_difference_in_changes_between_members_as_percent_of_their_mean_size": 0.6}, "PBEsol against r²SCAN": {"on_each_member's_sign": {"agree": 2, "disagree": 0}, "on_each_pair's_order": {"agree": 1, "disagree": 0}, "mean_difference": -0.065, "mean_absolute_difference_as_percent_of_the_mean_size": 8.3, "mean_absolute_difference_in_changes_between_members_as_percent_of_their_mean_size": 0.6}}}, {"quantity": "N 1s binding energy from the clean face's vacuum level, in eV", "methods_and_checks": ["Plane-wave PAW DFT in VASP 6.6.1, as the difference of total energies with and without a core hole, corrected on a surface for the hole's periodic images. Each functional takes the same structure, which r²SCAN+rVV10 in our DFT code relaxed, mostly from a learned potential's proposal. Each element's binding energies are tied to one measured line, so the functionals' agreement on their size shows little, and it's their changes between members that test them. The runs have a frozen core, and on our test molecules r²SCAN's 2p shifts of Al, Si, P and S were on average 6 to 7% larger than all-electron PySCF's, by up to 0.6 eV, and some metals' were off by as large a share or more. A small shift whose initial- and final-state parts nearly cancel can be off by a larger one. A member with unlike atoms of an element gives the sort that its note names. Unless the quantity names an element, that atom can be of another element from one member to the next, as the one that binds comes first. Outside metals each face has its own zero, its vacuum level, so a change of binding energy between faces includes that of their potentials, and spectra wouldn't show it as it stands. Members can differ in their site and coverage, and their own records have the known errors."], "members": [{"member": "amorphous HfO₂ with 6.7 F per nm²", "note": "1s of N in Hf(NMe2)4, bonded to 2 C and Hf, and to Hf of the surface; its sort is unchecked against measurements", "r²SCAN": 404.1, "HSE06": 404.21, "PBEsol": 404.22}, {"member": "amorphous HfO₂ with 6.7 OH per nm²", "note": "1s of N in Hf(NMe2)4, bonded to 2 C and Hf, and to Hf of the surface; its sort is unchecked against measurements", "r²SCAN": 402.87, "HSE06": 403.01, "PBEsol": 402.98}], "agreement": {"margin": 0.1, "all methods": {"on_each_member's_sign": {"agree": 2, "disagree": 0}, "on_each_pair's_order": {"agree": 1, "disagree": 0}}, "HSE06 against r²SCAN": {"on_each_member's_sign": {"agree": 2, "disagree": 0}, "on_each_pair's_order": {"agree": 1, "disagree": 0}, "mean_difference": 0.125, "mean_absolute_difference_as_percent_of_the_mean_size": 0.0, "mean_absolute_difference_in_changes_between_members_as_percent_of_their_mean_size": 2.4}, "PBEsol against r²SCAN": {"on_each_member's_sign": {"agree": 2, "disagree": 0}, "on_each_pair's_order": {"agree": 1, "disagree": 0}, "mean_difference": 0.115, "mean_absolute_difference_as_percent_of_the_mean_size": 0.0, "mean_absolute_difference_in_changes_between_members_as_percent_of_their_mean_size": 0.8}}}, {"quantity": "shift from free Hf(NMe2)4's N bonded to 2 C and Hf, in eV", "methods_and_checks": ["Plane-wave PAW DFT in VASP 6.6.1, as the difference of total energies with and without a core hole, corrected on a surface for the hole's periodic images. Each functional takes the same structure, which r²SCAN+rVV10 in our DFT code relaxed, mostly from a learned potential's proposal. Each element's binding energies are tied to one measured line, so the functionals' agreement on their size shows little, and it's their changes between members that test them. The runs have a frozen core, and on our test molecules r²SCAN's 2p shifts of Al, Si, P and S were on average 6 to 7% larger than all-electron PySCF's, by up to 0.6 eV, and some metals' were off by as large a share or more. A small shift whose initial- and final-state parts nearly cancel can be off by a larger one. A member with unlike atoms of an element gives the sort that its note names. Unless the quantity names an element, that atom can be of another element from one member to the next, as the one that binds comes first. Outside metals each face has its own zero, its vacuum level, so a change of binding energy between faces includes that of their potentials, and spectra wouldn't show it as it stands. Members can differ in their site and coverage, and their own records have the known errors."], "members": [{"member": "amorphous HfO₂ with 6.7 F per nm²", "note": "1s of N in Hf(NMe2)4, bonded to 2 C and Hf, and to Hf of the surface; counted from free Hf(NMe2)4's N bonded to 2 C and Hf; its sort is unchecked against measurements", "r²SCAN": 1.14, "HSE06": 1.21, "PBEsol": 1.1}, {"member": "amorphous HfO₂ with 6.7 OH per nm²", "note": "1s of N in Hf(NMe2)4, bonded to 2 C and Hf, and to Hf of the surface; counted from free Hf(NMe2)4's N bonded to 2 C and Hf; its sort is unchecked against measurements", "r²SCAN": -0.09, "HSE06": 0.01, "PBEsol": -0.15}], "agreement": {"margin": 0.1, "all methods": {"on_each_member's_sign": {"agree": 1, "disagree": 0, "too_close_to_tell": 1}, "on_each_pair's_order": {"agree": 1, "disagree": 0}}, "HSE06 against r²SCAN": {"on_each_member's_sign": {"agree": 1, "disagree": 0, "too_close_to_tell": 1}, "on_each_pair's_order": {"agree": 1, "disagree": 0}, "mean_difference": 0.085, "mean_absolute_difference_as_percent_of_the_mean_size": 13.8, "mean_absolute_difference_in_changes_between_members_as_percent_of_their_mean_size": 2.4}, "PBEsol against r²SCAN": {"on_each_member's_sign": {"agree": 1, "disagree": 0, "too_close_to_tell": 1}, "on_each_pair's_order": {"agree": 1, "disagree": 0}, "mean_difference": -0.05, "mean_absolute_difference_as_percent_of_the_mean_size": 8.1, "mean_absolute_difference_in_changes_between_members_as_percent_of_their_mean_size": 1.6}}}, {"quantity": "C 1s binding energy from the clean face's vacuum level, in eV", "methods_and_checks": ["Plane-wave PAW DFT in VASP 6.6.1, as the difference of total energies with and without a core hole, corrected on a surface for the hole's periodic images. Each functional takes the same structure, which r²SCAN+rVV10 in our DFT code relaxed, mostly from a learned potential's proposal. Each element's binding energies are tied to one measured line, so the functionals' agreement on their size shows little, and it's their changes between members that test them. The runs have a frozen core, and on our test molecules r²SCAN's 2p shifts of Al, Si, P and S were on average 6 to 7% larger than all-electron PySCF's, by up to 0.6 eV, and some metals' were off by as large a share or more. A small shift whose initial- and final-state parts nearly cancel can be off by a larger one. A member with unlike atoms of an element gives the sort that its note names. Unless the quantity names an element, that atom can be of another element from one member to the next, as the one that binds comes first. Outside metals each face has its own zero, its vacuum level, so a change of binding energy between faces includes that of their potentials, and spectra wouldn't show it as it stands. Members can differ in their site and coverage, and their own records have the known errors."], "members": [{"member": "amorphous HfO₂ with 6.7 F per nm²", "note": "1s of C in Hf(NMe2)4, bonded to 3 H and N; its sort is unchecked against measurements", "r²SCAN": 291.54, "HSE06": 291.59, "PBEsol": 291.49}, {"member": "amorphous HfO₂ with 6.7 OH per nm²", "note": "1s of C in Hf(NMe2)4, bonded to 3 H and N; its sort is unchecked against measurements", "r²SCAN": 290.29, "HSE06": 290.36, "PBEsol": 290.25}], "agreement": {"margin": 0.1, "all methods": {"on_each_member's_sign": {"agree": 2, "disagree": 0}, "on_each_pair's_order": {"agree": 1, "disagree": 0}}, "HSE06 against r²SCAN": {"on_each_member's_sign": {"agree": 2, "disagree": 0}, "on_each_pair's_order": {"agree": 1, "disagree": 0}, "mean_difference": 0.06, "mean_absolute_difference_as_percent_of_the_mean_size": 0.0, "mean_absolute_difference_in_changes_between_members_as_percent_of_their_mean_size": 1.6}, "PBEsol against r²SCAN": {"on_each_member's_sign": {"agree": 2, "disagree": 0}, "on_each_pair's_order": {"agree": 1, "disagree": 0}, "mean_difference": -0.045, "mean_absolute_difference_as_percent_of_the_mean_size": 0.0, "mean_absolute_difference_in_changes_between_members_as_percent_of_their_mean_size": 0.8}}}, {"quantity": "shift from free Hf(NMe2)4's C bonded to 3 H and N, in eV", "methods_and_checks": ["Plane-wave PAW DFT in VASP 6.6.1, as the difference of total energies with and without a core hole, corrected on a surface for the hole's periodic images. Each functional takes the same structure, which r²SCAN+rVV10 in our DFT code relaxed, mostly from a learned potential's proposal. Each element's binding energies are tied to one measured line, so the functionals' agreement on their size shows little, and it's their changes between members that test them. The runs have a frozen core, and on our test molecules r²SCAN's 2p shifts of Al, Si, P and S were on average 6 to 7% larger than all-electron PySCF's, by up to 0.6 eV, and some metals' were off by as large a share or more. A small shift whose initial- and final-state parts nearly cancel can be off by a larger one. A member with unlike atoms of an element gives the sort that its note names. Unless the quantity names an element, that atom can be of another element from one member to the next, as the one that binds comes first. Outside metals each face has its own zero, its vacuum level, so a change of binding energy between faces includes that of their potentials, and spectra wouldn't show it as it stands. Members can differ in their site and coverage, and their own records have the known errors."], "members": [{"member": "amorphous HfO₂ with 6.7 F per nm²", "note": "1s of C in Hf(NMe2)4, bonded to 3 H and N; counted from free Hf(NMe2)4's C bonded to 3 H and N (the mean of 8 such atoms, at 290.92 eV in r²SCAN, which lie from 290.85 to 290.98); its sort is unchecked against measurements", "r²SCAN": 0.62, "HSE06": 0.65, "PBEsol": 0.6}, {"member": "amorphous HfO₂ with 6.7 OH per nm²", "note": "1s of C in Hf(NMe2)4, bonded to 3 H and N; counted from free Hf(NMe2)4's C bonded to 3 H and N (the mean of 8 such atoms, at 290.92 eV in r²SCAN, which lie from 290.85 to 290.98); its sort is unchecked against measurements", "r²SCAN": -0.62, "HSE06": -0.58, "PBEsol": -0.64}], "agreement": {"margin": 0.1, "all methods": {"on_each_member's_sign": {"agree": 2, "disagree": 0}, "on_each_pair's_order": {"agree": 1, "disagree": 0}}, "HSE06 against r²SCAN": {"on_each_member's_sign": {"agree": 2, "disagree": 0}, "on_each_pair's_order": {"agree": 1, "disagree": 0}, "mean_difference": 0.035, "mean_absolute_difference_as_percent_of_the_mean_size": 5.6, "mean_absolute_difference_in_changes_between_members_as_percent_of_their_mean_size": 0.8}, "PBEsol against r²SCAN": {"on_each_member's_sign": {"agree": 2, "disagree": 0}, "on_each_pair's_order": {"agree": 1, "disagree": 0}, "mean_difference": -0.02, "mean_absolute_difference_as_percent_of_the_mean_size": 3.2, "mean_absolute_difference_in_changes_between_members_as_percent_of_their_mean_size": 0.0}}}, {"quantity": "shift from the substrate's own line, of a surface atom that the species has changed, in eV", "methods_and_checks": ["Plane-wave PAW DFT in VASP 6.6.1, as the difference of total energies with and without a core hole, corrected on a surface for the hole's periodic images. Each functional takes the same structure, which r²SCAN+rVV10 in our DFT code relaxed, mostly from a learned potential's proposal. Each element's binding energies are tied to one measured line, so the functionals' agreement on their size shows little, and it's their changes between members that test them. The runs have a frozen core, and on our test molecules r²SCAN's 2p shifts of Al, Si, P and S were on average 6 to 7% larger than all-electron PySCF's, by up to 0.6 eV, and some metals' were off by as large a share or more. A small shift whose initial- and final-state parts nearly cancel can be off by a larger one. A member with unlike atoms of an element gives the sort that its note names. Unless the quantity names an element, that atom can be of another element from one member to the next, as the one that binds comes first. Outside metals each face has its own zero, its vacuum level, so a change of binding energy between faces includes that of their potentials, and spectra wouldn't show it as it stands. Members can differ in their site and coverage, and their own records have the known errors."], "members": [{"member": "amorphous HfO₂ with 6.7 F per nm²", "note": "4f7/2 of surface Hf bonded to 3 O and 4 F, and to N of the species; its sort is unchecked against measurements", "r²SCAN": 0.61, "HSE06": 0.67, "PBEsol": 0.55}, {"member": "amorphous HfO₂ with 6.7 OH per nm²", "note": "4f7/2 of surface Hf bonded to 6 O, and to N of the species; its sort is unchecked against measurements", "r²SCAN": 0.56, "HSE06": 0.64, "PBEsol": 0.48}], "agreement": {"margin": 0.1, "all methods": {"on_each_member's_sign": {"agree": 2, "disagree": 0}, "on_each_pair's_order": {"agree": 0, "disagree": 0, "too_close_to_tell": 1}}, "HSE06 against r²SCAN": {"on_each_member's_sign": {"agree": 2, "disagree": 0}, "on_each_pair's_order": {"agree": 0, "disagree": 0, "too_close_to_tell": 1}, "mean_difference": 0.07, "mean_absolute_difference_as_percent_of_the_mean_size": 12.0, "mean_absolute_difference_in_changes_between_members_as_percent_of_their_mean_size": null}, "PBEsol against r²SCAN": {"on_each_member's_sign": {"agree": 2, "disagree": 0}, "on_each_pair's_order": {"agree": 0, "disagree": 0, "too_close_to_tell": 1}, "mean_difference": -0.07, "mean_absolute_difference_as_percent_of_the_mean_size": 12.0, "mean_absolute_difference_in_changes_between_members_as_percent_of_their_mean_size": null}}}]}